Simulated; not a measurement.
{"formula": "ZnGaAlTe3Se", "space_group": "P1", "property": "Seebeck coefficient against doping and temperature", "of": {"carriers": "holes"}, "method": {"name": "Boltzmann equation at a constant relaxation time, on r²SCAN's bands with spin–orbit coupling and without rVV10", "program": "The DFT code and BoltzTraP2 26.3.1", "known_error": "In our only tests with gaps over 1 eV in r²SCAN, on three oxides and TiCoSb, whose gaps reach 2.2 eV, it fell short of all 14 measured coefficients, typically by a third."}, "notes": ["BoltzTraP2 interpolated the bands from 470 k-points that symmetry leaves distinct, and misses further points near the edges by about 1 meV.", "Each mass is that of one parabolic band with as many holes and the same conductivity or Seebeck coefficient.", "The values without an axis are for grains of all orientations side by side. In so low a symmetry the axes are the conductivity's principal ones, which are found anew at each doping and temperature.", "While one sign of carrier conducts, the coefficient depends on how the relaxation time changes with energy, and not on its length. The second set of values has scattering in proportion to the density of states, which in doped crystals missed measurements by more, nearly always falling short, and sometimes had the wrong sign.", "Doping only moves the Fermi level in the static crystal's bands, which is crude at 10²¹ per cm³. Phonon drag and polarons are left out, and whether the crystal can be so doped or so heated isn't calculated.", "The remaining notes are on the crystal's structure and ground state.", "The gap in r²SCAN+rVV10 is typically 20 to 30% too narrow, by our tests.", "With spin–orbit coupling a gap in r²SCAN+rVV10 is usually too narrow, so it needn't be nearer the real one than the gap without."], "caution": "Some of these results are doubtful; see the notes after them.", "values": {"net_doping_per_cm3": [1e+18, 1e+19, 1e+20, 1e+21], "seebeck_coefficient_microvolt_per_K": {"300 K": [418, 232, 110, 48], "600 K": [565, 371, 204, 91], "900 K": [653, 456, 271, 123]}, "seebeck_coefficient_with_scattering_by_density_of_states_microvolt_per_K": {"300 K": [332, 148, 34, 10], "600 K": [451, 257, 97, 24], "900 K": [531, 334, 156, 42]}, "seebeck_coefficient_by_axis_microvolt_per_K": {"best conducting": {"300 K": [412, 226, 101, 51], "600 K": [553, 359, 194, 94], "900 K": [644, 447, 264, 124]}, "second": {"300 K": [417, 232, 110, 45], "600 K": [565, 371, 204, 88], "900 K": [653, 456, 270, 121]}, "third": {"300 K": [460, 275, 144, 50], "600 K": [612, 416, 236, 93], "900 K": [684, 486, 294, 127]}}, "conductivity_over_relaxation_time_1e18_per_ohm_m_s": {"300 K": [0.058, 0.55, 4.1, 32], "600 K": [0.043, 0.42, 3.8, 31], "900 K": [0.036, 0.36, 3.4, 28]}, "conductivity_over_relaxation_time_by_axis_1e18_per_ohm_m_s": {"best conducting": {"300 K": [0.09, 0.84, 5.9, 41], "600 K": [0.062, 0.61, 5.3, 40], "900 K": [0.049, 0.49, 4.6, 37]}, "second": {"300 K": [0.07, 0.66, 5.0, 38], "600 K": [0.052, 0.51, 4.6, 36], "900 K": [0.044, 0.43, 4.1, 33]}, "third": {"300 K": [0.014, 0.14, 1.5, 17], "600 K": [0.015, 0.15, 1.6, 16], "900 K": [0.015, 0.15, 1.5, 14]}}, "undoped_seebeck_coefficient_microvolt_per_K": {"900 K": -128}, "undoped_seebeck_coefficient_with_scattering_by_density_of_states_microvolt_per_K": {"900 K": -430}, "undoped_seebeck_coefficient_by_axis_microvolt_per_K": {"best conducting": {"900 K": -48}, "second": {"900 K": -74}, "third": {"900 K": -389}}, "undoped_conductivity_over_relaxation_time_1e18_per_ohm_m_s": {"900 K": 0.00042}, "undoped_conductivity_over_relaxation_time_by_axis_1e18_per_ohm_m_s": {"best conducting": {"900 K": 0.00053}, "second": {"900 K": 0.00048}, "third": {"900 K": 0.00026}}, "undoped_carriers_of_each_sign_per_cm3": {"900 K": 5000000000000000.0}, "fermi_level_below_the_valence_band_top_eV": {"300 K": [-0.06, 0.01, 0.1, 0.31], "600 K": [-0.19, -0.07, 0.07, 0.29], "900 K": [-0.36, -0.18, 0.01, 0.26]}, "conductivity_mass_in_electron_masses": {"300 K": [0.49, 0.52, 0.68, 0.88], "600 K": [0.65, 0.66, 0.74, 0.92], "900 K": [0.78, 0.78, 0.82, 1.0]}, "seebeck_mass_in_electron_masses": {"300 K": [0.55, 0.59, 0.87, 1.6], "600 K": [0.87, 0.89, 1.1, 1.6], "900 K": [1.1, 1.2, 1.3, 1.6]}, "highest_power_factor_over_relaxation_time_1e10_W_per_m_K2_s": {"300 K": 7.5, "600 K": 25, "900 K": 43}, "doping_at_that_power_factor_per_cm3": {"300 K": 1e+21, "600 K": 9e+20, "900 K": 8e+20}, "seebeck_coefficient_at_that_power_factor_microvolt_per_K": {"300 K": 48, "600 K": 94, "900 K": 134}, "with_a_coefficient_of_at_least_100_microvolt_per_K": {"highest_power_factor_over_relaxation_time_1e10_W_per_m_K2_s": {"300 K": 5.5, "600 K": 25}, "doping_at_that_power_factor_per_cm3": {"300 K": 1e+20, "600 K": 8e+20}, "seebeck_coefficient_at_that_power_factor_microvolt_per_K": {"300 K": 101, "600 K": 101}}, "gap_of_these_bands_eV": 1.5}, "structure": {"cell": {"a": 5.88, "b": 5.888, "c": 7.097, "alpha": 114.34, "beta": 113.47, "gamma": 90.9}, "sites": [["Zn", "1a", 0, 0, 0], ["Ga", "1a", 0.7545, 0.2795, 0.5137], ["Al", "1a", 0.5208, 0.5218, 0.9972], ["Te", "1a", 0.1401, 0.1224, 0.7361], ["Te", "1a", 0.3795, 0.8783, 0.2717], ["Te", "1a", 0.9107, 0.4169, 0.2707], ["Se", "1a", 0.6247, 0.6392, 0.7482]], "relaxed_in": "r²SCAN+rVV10", "starting_structure": "a calculated one from the Open Quantum Materials Database"}, "ground_state": {"method": "r²SCAN+rVV10", "program": "dft", "energy_above_hull_meV_per_atom": 27, "magnetic_order": "none"}, "notes_on_the_results": {"notes": ["The bands have a gap of 1.50 eV, against a gap of 1.71 eV without spin–orbit coupling.", "Within 0.3 eV of their top, the valence bands have maxima at Γ (one valley) and at Γ (one valley, 0.13 eV lower).", "The undoped values hang on the gap, and the coefficient above all on the assumption that electrons and holes have the same relaxation time. At 900 K they hold only for a perfect crystal, since a real one's defects can outnumber so few carriers. At 300 and 600 K the gap is too wide for the sums to give them.", "The highest power factor is sought among the dopings of 10¹⁷ to 10²¹ per cm³ that give the coefficient the carriers' own sign, and leave the Fermi level within 0.5 eV of the gap. At 300 K it is still rising at one of those limits. At 300 and 600 K its coefficient is under 100 μV/K in size, so the carriers' own conduction of heat would leave a poor thermoelectric."]}, "run_times": {"this_property": ["r²SCAN single point (7 atoms, 4×4×4 k-mesh): 15 s on 4 vCPUs (AMD EPYC).", "r²SCAN single point (7 atoms, 240 k-points): 15 s on 16 vCPUs (AMD EPYC).", "r²SCAN single point with band energies (7 atoms, 4×4×4 k-mesh, bands at 196 k-points): 14 s on 16 vCPUs (AMD EPYC).", "r²SCAN single point with band energies (7 atoms, 4×4×4 k-mesh, bands at 36 k-points): 26 s on 4 vCPUs (AMD EPYC).", "r²SCAN+SOC single point with band energies, 3 runs (7 atoms, 4×4×4 k-mesh): from 19 s (bands at 109 k-points) to 43 s (bands at 279 k-points) on 16 vCPUs (AMD EPYC), summing to 88 s.", "BoltzTraP2, band interpolation and Boltzmann transport (7 atoms, 14 bands, 470 irreducible k-points): 13 s on 4 vCPUs (Intel Xeon).", "BoltzTraP2, band interpolation and search for valleys (7 atoms, 14 bands, 470 irreducible k-points): 7 s on 4 vCPUs (Intel Xeon).", "Together these used 35 vCPU-minutes."]}}